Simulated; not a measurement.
{"series": "Be on Ga's site in different crystals, at a charge of +1, as a scatterer of heat", "what_changes": "the host, in order of its own conductivity", "about": "These values are gathered from the members' own records, and the series may have further members that aren't given here. A pair of members is compared in the methods that have both. The methods disagree on it if two put it in opposite orders, each by more than any stated margin, and it's otherwise too close to tell if one is within that margin. Signs are counted likewise. A percentage is null where the mean size is within the margin. Agreement between methods doesn't show that they're right.", "quantities": [{"quantity": "the thermal resistivity that 1e20 defects per cm³ add at 300 K, in m K/kW", "methods_and_checks": ["Each value is from VASP's force constants in that method, our T-matrix for one defect, and phono3py's Boltzmann equation, with our own sum over the three lowest branches. HSE06 and PBEsol take part of their force constants from r²SCAN, so the three aren't independent. Scattering by free carriers is left out, and for dopants that give them the measured added resistivity is typically four times r²SCAN's. For other impurities r²SCAN's is typically off by a factor of 1.6, either way. Both missed our pass mark of 1.5. Defects nearly always lower the conductivity, so the tally of signs says little here."], "members": [{"member": "β-Ga2O3", "note": "It's at 4i (0.0907, 0, 0.295).", "r²SCAN": 16.4, "HSE06": 15.3, "PBEsol": 16.8}, {"member": "ordered InGaZnO4", "r²SCAN": 13.0, "HSE06": 12.5, "PBEsol": 12.9}], "agreement": {"all methods": {"on_each_member's_sign": {"agree": 2, "disagree": 0}, "on_each_pair's_order": {"agree": 1, "disagree": 0}}, "HSE06 against r²SCAN": {"on_each_member's_sign": {"agree": 2, "disagree": 0}, "on_each_pair's_order": {"agree": 1, "disagree": 0}, "mean_difference": -0.8, "mean_absolute_difference_as_percent_of_the_mean_size": 5.4, "mean_absolute_difference_in_changes_between_members_as_percent_of_their_mean_size": 17.6}, "PBEsol against r²SCAN": {"on_each_member's_sign": {"agree": 2, "disagree": 0}, "on_each_pair's_order": {"agree": 1, "disagree": 0}, "mean_difference": 0.15, "mean_absolute_difference_as_percent_of_the_mean_size": 1.7, "mean_absolute_difference_in_changes_between_members_as_percent_of_their_mean_size": 14.7}}}, {"quantity": "the fall in the conductivity, as a mean over directions, at 300 K with 1e20 defects per cm³, in per cent", "methods_and_checks": ["Each value is from VASP's force constants in that method, our T-matrix for one defect, and phono3py's Boltzmann equation, with our own sum over the three lowest branches. HSE06 and PBEsol take part of their force constants from r²SCAN, so the three aren't independent. Scattering by free carriers is left out, and for dopants that give them the measured added resistivity is typically four times r²SCAN's. For other impurities r²SCAN's is typically off by a factor of 1.6, either way. Both missed our pass mark of 1.5. Defects nearly always lower the conductivity, so the tally of signs says little here."], "members": [{"member": "β-Ga2O3", "note": "It's at 4i (0.0907, 0, 0.295).", "r²SCAN": 23.8, "HSE06": 20.1, "PBEsol": 22.4}, {"member": "ordered InGaZnO4", "r²SCAN": 24.3, "HSE06": 24.1, "PBEsol": 23.1}], "agreement": {"margin": 1.0, "all methods": {"on_each_member's_sign": {"agree": 2, "disagree": 0}, "on_each_pair's_order": {"agree": 0, "disagree": 0, "too_close_to_tell": 1}}, "HSE06 against r²SCAN": {"on_each_member's_sign": {"agree": 2, "disagree": 0}, "on_each_pair's_order": {"agree": 0, "disagree": 0, "too_close_to_tell": 1}, "mean_difference": -1.95, "mean_absolute_difference_as_percent_of_the_mean_size": 8.1, "mean_absolute_difference_in_changes_between_members_as_percent_of_their_mean_size": null}, "PBEsol against r²SCAN": {"on_each_member's_sign": {"agree": 2, "disagree": 0}, "on_each_pair's_order": {"agree": 0, "disagree": 0, "too_close_to_tell": 1}, "mean_difference": -1.3, "mean_absolute_difference_as_percent_of_the_mean_size": 5.4, "mean_absolute_difference_in_changes_between_members_as_percent_of_their_mean_size": null}}}, {"quantity": "the guest's mean stiffness against being moved alone, as a change in per cent from that of the atom that it replaces", "methods_and_checks": ["Each value is from VASP's force constants in that method, our T-matrix for one defect, and phono3py's Boltzmann equation, with our own sum over the three lowest branches. HSE06 and PBEsol take part of their force constants from r²SCAN, so the three aren't independent. Scattering by free carriers is left out, and for dopants that give them the measured added resistivity is typically four times r²SCAN's. For other impurities r²SCAN's is typically off by a factor of 1.6, either way. Both missed our pass mark of 1.5."], "members": [{"member": "β-Ga2O3", "note": "It's at 4i (0.0907, 0, 0.295).", "r²SCAN": -34.0, "HSE06": -31.0, "PBEsol": -29.0}, {"member": "ordered InGaZnO4", "r²SCAN": -36.0, "HSE06": -31.0, "PBEsol": -30.0}], "agreement": {"margin": 2.0, "all methods": {"on_each_member's_sign": {"agree": 2, "disagree": 0}, "on_each_pair's_order": {"agree": 0, "disagree": 0, "too_close_to_tell": 1}}, "HSE06 against r²SCAN": {"on_each_member's_sign": {"agree": 2, "disagree": 0}, "on_each_pair's_order": {"agree": 0, "disagree": 0, "too_close_to_tell": 1}, "mean_difference": 4.0, "mean_absolute_difference_as_percent_of_the_mean_size": 11.4, "mean_absolute_difference_in_changes_between_members_as_percent_of_their_mean_size": null}, "PBEsol against r²SCAN": {"on_each_member's_sign": {"agree": 2, "disagree": 0}, "on_each_pair's_order": {"agree": 0, "disagree": 0, "too_close_to_tell": 1}, "mean_difference": 5.5, "mean_absolute_difference_as_percent_of_the_mean_size": 15.7, "mean_absolute_difference_in_changes_between_members_as_percent_of_their_mean_size": null}}}]}